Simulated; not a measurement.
{"formula": "Cs2ScGaS4", "space_group": "Fddd", "property": "relaxed structure and formation energy", "method": {"name": "r²SCAN+rVV10", "program": "dft"}, "notes": ["A learned potential took the relaxation's first steps, and DFT finished it. No distortion of lower symmetry was looked for, except any that an order of spins or orbitals brings, so the crystal may be unstable against one.", "The hull is built from a list of measured and predicted phases of these elements, in the same method. Most of those were relaxed by a learned potential and then loosely by DFT, which in a few left the potential's cell as it was.", "In our tests the cohesive energies of 22 transition metals missed by 0.4 eV per atom on average, and a compound carries its elements' errors in proportion.", "The formation energy is relative to bcc Cs, hcp Sc (ferromagnetic in r²SCAN+rVV10, unlike the real metal; the moments lower that metal by about 40 meV per Sc atom), α-Ga and orthorhombic S₈.", "Our list of phases has no other structure of this formula, so none was compared.", "The gap in r²SCAN+rVV10 is typically 20 to 30% too narrow, by our tests."], "values": {"formation_energy_eV_per_atom": -1.563, "energy_above_hull_meV_per_atom": 86, "cohesive_energy_eV_per_atom": 4.2, "band_gap_eV": 3.23, "gap_is_direct": true, "least_direct_gap_eV": 3.23, "density_g_per_cm3": 3.31, "volume_Å3_per_atom": 31.91, "magnetic_order": "none", "dimensions_of_bonding": 3, "is_polar": false, "nearest_neighbours_Å": {"Ga–S": 2.3, "Sc–S": 2.42, "Cs–S": 3.62}, "neighbours": {"Cs": "8 S at 3.62 to 3.78 Å", "Sc": "4 S at 2.42 Å and 2 Ga at 2.96 Å [ScS₄ tetrahedron, angles 98 to 116°]", "Ga": "4 S at 2.30 Å and 2 Sc at 2.96 Å [GaS₄ tetrahedron, angles 106 to 112°]", "S": "1 Ga at 2.30 Å, 1 Sc at 2.42 Å (Ga–S–Sc 78°) and 4 Cs at 3.62 to 3.78 Å"}, "lowest_mixture_of_other_formulas": [{"formula": "CsGaS2", "space_group": "C2/c", "share_of_atoms": 0.5, "formation_energy_eV_per_atom": -1.284, "structure_is_from": "OQMD"}, {"formula": "CsScS2", "space_group": "P6_3/mmc", "share_of_atoms": 0.5, "formation_energy_eV_per_atom": -2.014, "structure_is_by_analogy": true}], "energy_above_that_mixture_meV_per_atom": 86}, "structure": {"origin_choice": 2, "cell": {"a": 5.927, "b": 13.844, "c": 24.885}, "sites": [["Cs", "16g", 0.125, 0.125, 0.3018], ["Sc", "8a", 0.125, 0.125, 0.125], ["Ga", "8b", 0.125, 0.125, 0.625], ["S", "32h", 0.1087, 0.2802, 0.8237]], "relaxed_in": "r²SCAN+rVV10", "before_relaxation": {"source": "a calculated one from the Alexandria database", "space_group": "Fddd", "origin_choice": 2, "cell": {"a": 5.976, "b": 14.464, "c": 25.587}, "sites": [["Cs", "16g", 0.125, 0.125, 0.3024], ["Sc", "8a", 0.125, 0.125, 0.125], ["Ga", "8b", 0.125, 0.125, 0.625], ["S", "32h", 0.1097, 0.2829, 0.8251]]}}, "notes_on_the_results": {"notes": ["Through its 4 S, Sc shares edges with 2 Ga. Through its 4 S, Ga shares edges with 2 Sc. That count leaves out Cs.", "No moments survive from a start with parallel spins.", "The band gap is direct, at Γ."], "on_the_method": {"known_error": "On compounds with a large volume per atom in our tests, it missed measured formation enthalpies by 0.06 eV per atom and volumes by 1.7% on average. Its competing phases and elements may have used any of our builds. Put on one zero, their energies agreed within 0.13 meV per atom in nine of ten, but about one magnetic run in fifty ended in another state."}}, "run_times": {"relaxation_and_ground_state": ["The learned potential PET-MAD, first guess at the structure, which DFT may not use (16 atoms): 10 s on 4 vCPUs (AMD EPYC).", "r²SCAN+rVV10 single point (16 atoms, 20 k-points, spin-polarised): 59 s on 4 vCPUs (Intel Xeon).", "r²SCAN+rVV10 single point (16 atoms, 80 k-points): 13 s on 16 vCPUs (Intel Xeon).", "r²SCAN+rVV10 relaxation (16 atoms, 20 k-points, 6 steps): 11 s on 16 vCPUs (Intel Xeon).", "r²SCAN+rVV10 single point with band energies (16 atoms, 20 k-points, bands at 45 k-points): 16 s on 16 vCPUs (Intel Xeon).", "r²SCAN+rVV10 single point with band energies (16 atoms, 20 k-points, bands at 4 k-points): 21 s on 4 vCPUs (Intel Xeon).", "Together these used 17 vCPU-minutes."]}}